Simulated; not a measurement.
{"formula": "La3RhO6", "space_group": "R-3", "property": "Seebeck coefficient against doping and temperature", "of": {"carriers": "holes"}, "method": {"name": "Boltzmann equation at a constant relaxation time, on r²SCAN's bands with spin–orbit coupling", "program": "The DFT code and BoltzTraP2 26.3.1", "known_error": "In our only tests with gaps over 1 eV in r²SCAN, on three oxides and TiCoSb, whose gaps reach 2.2 eV, it fell short of all 14 measured coefficients, typically by a third."}, "notes": ["BoltzTraP2 interpolated the bands from 26 k-points that symmetry leaves distinct, and misses further points near the edges by about 1 meV.", "Each mass is that of one parabolic band with as many holes and the same conductivity or Seebeck coefficient.", "The values without an axis are for grains of all orientations side by side.", "While one sign of carrier conducts, the coefficient depends on how the relaxation time changes with energy, and not on its length. The second set of values has scattering in proportion to the density of states, which in doped crystals missed measurements by more, nearly always falling short, and sometimes had the wrong sign.", "Doping only moves the Fermi level in the static crystal's bands, which is crude at 10²¹ per cm³. Phonon drag and polarons are left out, and whether the crystal can be so doped or so heated isn't calculated.", "The remaining notes are on the crystal's structure and ground state.", "In our tests on compounds of Rh, Ir, Pd, Pt or Au with oxygen or a halogen, the gap in r²SCAN was typically 30 to 50% narrower than HSE06's, which may itself be too wide."], "caution": "Some of these results are doubtful; see the notes after them.", "structure": {"cell": {"a": 10.173, "c": 10.376}, "sites": [["La", "18f", 0.0477, 0.2686, 0.1805], ["Rh", "3a", 0, 0, 0], ["Rh", "3b", 0, 0, 0.5], ["O", "18f", 0.0308, 0.194, 0.904], ["O", "18f", 0.0394, 0.1989, 0.3992]], "relaxed_in": "r²SCAN", "starting_structure": "a calculated one from the Alexandria database"}, "values": {"net_doping_per_cm3": [1e+18, 1e+19, 1e+20, 1e+21], "seebeck_coefficient_microvolt_per_K": {"300 K": [753, 555, 356, 150], "600 K": [787, 588, 390, 188], "900 K": [748, 626, 428, 231]}, "seebeck_coefficient_with_scattering_by_density_of_states_microvolt_per_K": {"300 K": [719, 521, 323, 133], "600 K": [779, 580, 382, 184], "900 K": [742, 622, 424, 228]}, "seebeck_coefficient_by_axis_microvolt_per_K": {"a": {"300 K": [757, 558, 359, 154], "600 K": [792, 593, 394, 193], "900 K": [744, 632, 434, 237]}, "c": {"300 K": [747, 549, 350, 145], "600 K": [779, 581, 382, 179], "900 K": [755, 615, 417, 218]}}, "conductivity_over_relaxation_time_1e18_per_ohm_m_s": {"300 K": [0.00066, 0.0066, 0.064, 0.55], "600 K": [0.00036, 0.0036, 0.036, 0.32], "900 K": [0.00029, 0.0027, 0.027, 0.25]}, "conductivity_over_relaxation_time_by_axis_1e18_per_ohm_m_s": {"a": {"300 K": [0.0006, 0.006, 0.059, 0.51], "600 K": [0.00034, 0.0034, 0.034, 0.3], "900 K": [0.00028, 0.0026, 0.026, 0.24]}, "c": {"300 K": [0.00077, 0.0077, 0.076, 0.63], "600 K": [0.00041, 0.0041, 0.04, 0.35], "900 K": [0.00031, 0.0029, 0.029, 0.27]}}, "undoped_seebeck_coefficient_microvolt_per_K": {"900 K": -617}, "undoped_seebeck_coefficient_with_scattering_by_density_of_states_microvolt_per_K": {"900 K": -630}, "undoped_seebeck_coefficient_by_axis_microvolt_per_K": {"a": {"900 K": -656}, "c": {"900 K": -521}}, "undoped_conductivity_over_relaxation_time_1e18_per_ohm_m_s": {"900 K": 0.00014}, "undoped_conductivity_over_relaxation_time_by_axis_1e18_per_ohm_m_s": {"a": {"900 K": 0.00015}, "c": {"900 K": 0.00012}}, "undoped_carriers_of_each_sign_per_cm3": {"900 K": 9.8e+16}, "fermi_level_below_the_valence_band_top_eV": {"300 K": [-0.19, -0.13, -0.07, 0.0], "600 K": [-0.41, -0.3, -0.18, -0.05], "900 K": [-0.65, -0.47, -0.29, -0.1]}, "conductivity_mass_in_electron_masses": {"300 K": [43, 43, 44, 51], "600 K": [78, 78, 79, 89], "900 K": [100, 100, 100, 110]}, "seebeck_mass_in_electron_masses": {"300 K": [7.5, 7.5, 7.3, 6.1], "600 K": [4.9, 4.8, 4.8, 4.3], "900 K": [4.3, 4.3, 4.3, 4.2]}, "highest_power_factor_over_relaxation_time_1e10_W_per_m_K2_s": {"300 K": 1.4, "600 K": 1.1, "900 K": 1.3}, "doping_at_that_power_factor_per_cm3": {"300 K": 6e+20, "600 K": 9e+20, "900 K": 1e+21}, "seebeck_coefficient_at_that_power_factor_microvolt_per_K": {"300 K": 200, "600 K": 202, "900 K": 231}, "gap_of_these_bands_eV": 1.67}, "ground_state": {"method": "r²SCAN", "program": "dft", "energy_above_hull_meV_per_atom": 61, "magnetic_order": "none"}, "notes_on_the_results": {"notes": ["The undoped crystal's own electrons and holes change the coefficient by 10 μV/K or more up to 10¹⁸ per cm³ at 900 K, and the second set's often at heavier doping and lower temperature too. Those values hang on the gap, and on giving electrons and holes the same relaxation time. r²SCAN usually makes a gap too narrow. HSE06 gives these bands a gap of 3.23 eV.", "The holes are so heavy that they may hop rather than move in bands, which the calculation assumes.", "The bands have a gap of 1.67 eV, against a gap of 1.72 eV without spin–orbit coupling. r²SCAN puts empty f bands too low and filled ones too high, so these results would be unreliable if the narrow f bands of La lay near a band edge, which this calculation doesn't tell.", "Within 0.3 eV of their top, the valence bands have maxima at Γ (one valley), at the zone-boundary point k = (0.5, 0, 0.5) (3 valleys, 0.19 eV lower) and at Γ (one valley, 0.23 eV lower). Here k is in the reciprocal axes of the conventional cell. Valleys with a barrier of under 15 meV between them count as one.", "The undoped values hang on the gap, and the coefficient above all on the assumption that electrons and holes have the same relaxation time. At 900 K they hold only for a perfect crystal, since a real one's defects can outnumber so few carriers. At 900 K the coefficient can be tens of μV/K off, since the sums count no state over 18 kT from the Fermi level. At 300 and 600 K the gap is too wide for the sums to give them.", "The highest power factor is sought among the dopings of 10¹⁷ to 10²¹ per cm³ that give the coefficient the carriers' own sign, and leave the Fermi level within 0.5 eV of the gap. At 900 K it is still rising at one of those limits."]}, "run_times": {"this_property": ["r²SCAN+SOC single point with band energies, 2 runs (20 atoms, 54 k-points): 19 s (bands at 36 k-points) and 23 s (bands at 26 k-points) on 16 vCPUs.", "BoltzTraP2, band interpolation and Boltzmann transport (20 atoms, 9 bands, 26 irreducible k-points): 4 s on 4 vCPUs (AMD EPYC).", "BoltzTraP2, band interpolation and search for valleys (20 atoms, 9 bands, 26 irreducible k-points): 2 s on 4 vCPUs (AMD EPYC).", "Together these used 12 vCPU-minutes."]}}